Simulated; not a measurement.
{"material": "amorphous Zr₆₇Hf₃₃ oxide", "family": "amorphous high-κ oxides", "design": {"base": "Zr", "second": "Hf", "second_percent": 33, "third": null, "third_percent": 0, "fourth": null, "fourth_percent": 0, "nitrogen": 0}, "nominal_atomic_percent": {"Hf": 11.0, "O": 66.67, "Zr": 22.33}, "method": "One cell of this glass, which learned potentials quenched from the melt and DFT then relaxed. One cell's values scatter about the glass's. Springs kept the hot anions from pairing. So fast a quench leaves more disorder than a real glass has, and the composition may really crystallise or unmix. VASP then calculated the cells in r²SCAN+rVV10 at one k-point, without spin. A cell counts as relaxed if no force is over 0.15 eV/Å. A learned potential proposes how the ions follow a strain or a field, and directions in which it slides are pinned. That can leave one cell's modulus a fifth too high. The moduli are Voigt's averages, an upper bound. Neighbours are counted within 1.32 times the cation's usual distance to its three nearest anions, and their means are over the cations. The mean bond length averages each kind of bond's median. The formation energy is from the elements' crystals and molecules, whose runs had their own cutoff and k-meshes, with no correction. The electrons' responses are plain r²SCAN's. The spectrum is of independent electrons on a finer mesh, with the empty bands raised by HSE06's shift. Tauc's line is fitted where α is 30,000 to 200,000 per cm, and no gap is given where it ends well below the cells' lowest transitions. The index is at 633 nm, from ε∞ in a finite field, with that spectrum's dispersion.", "check_against_measurements": {"summary": "Against measurements on dense films and bulk glasses of oxides and oxynitrides, this method's mean error, and its root-mean-square error in a change, were: density 1% low and 5% (45 cases); Young's modulus 18% low and 21% (29 cases); index 1% high and 3% (34 cases); dielectric constant κ 3% low and 37% (76 cases); Tauc gap 13% low and 23% (31 cases, and 1 with no value). Over amorphous materials of all sorts, they were 1% high and 2% for 50 bond lengths, and 1% high and 13% for 53 coordination numbers. No formation energy or thermal conductivity was compared.", "properties": {"density": {"bar": "met", "least_change_taken_as_resolved": "12%"}, "Young's modulus": {"bar": "missed, with an error in a change of 21% (23% among films), against a bar of 11% and 64% for predicting no change", "least_change_taken_as_resolved": "26%"}, "refractive index": {"bar": "missed, with an error in a change of 4.1% among films, against a bar of 3.5% and 19% for predicting no change", "least_change_taken_as_resolved": "7%"}, "dielectric constant κ": {"bar": "missed, with an error in a change of 37% (45% among films), against a bar of 15% and 90% for predicting no change", "least_change_taken_as_resolved": "57%"}, "Tauc gap": {"bar": "missed, with an error in a change of 23%, against a bar of 9% and 39% for predicting no change", "least_change_taken_as_resolved": "26%"}, "mean bond length": {"bar": "missed, with an error in a change of 2.7% among films, against a bar of 2% and 22% for predicting no change", "least_change_taken_as_resolved": "4%"}, "mean coordination number": {"bar": "missed, with an error in a change of 13% (15% among films), against a bar of 10% and 69% for predicting no change", "least_change_taken_as_resolved": "17%"}}}, "known_limit": "In the comparison with measurements, five of nine films with much La or Zr had a calculated κ of 1.6 to 1.8 times the measured one, though two of LaLuO₃ had a third too little. So a rise in κ that comes from adding either may not be real.", "atoms_in_the_cell": {"Hf": 11, "O": 68, "Zr": 23}, "density_g_per_cm3": 6.769, "youngs_modulus_gpa": 122.836, "mean_coordination": 6.471, "mean_bond_length_angstrom": 2.124, "formation_energy_ev_per_atom": -3.675, "bulk_modulus_gpa": 142.791, "shear_modulus_gpa": 45.272, "failures": [], "structure_from_the_learned_potential": {"cubic_cell_side_angstrom": 10.814, "positions_angstrom": {"Hf": [[4.682, 5.337, 5.231], [6.049, 9.864, 8.689], [7.58, 7.174, 5.573], [2.024, 0.33, 4.743], [6.82, 1.322, 2.622], [5.099, 6.915, 8.125], [7.257, 10.382, 5.471], [1.551, 10.213, 7.995], [9.571, 10.441, 2.603], [3.402, 4.715, 10.442], [7.944, 1.559, 8.054]], "O": [[3.325, 1.537, 0.524], [0.873, 4.022, 8.04], [6.255, 5.542, 9.205], [8.613, 2.179, 3.624], [8.729, 8.885, 5.837], [9.551, 6.816, 4.542], [8.701, 6.367, 7.134], [4.766, 1.851, 2.573], [0.766, 5.076, 10.361], [1.834, 9.051, 4.645], [0.241, 2.766, 0.565], [7.883, 10.511, 3.627], [7.295, 6.572, 1.196], [5.254, 7.995, 9.963], [3.607, 6.7, 6.531], [6.453, 1.131, 9.455], [0.906, 3.458, 3.455], [3.266, 2.093, 5.002], [3.977, 1.616, 7.606], [4.649, 8.788, 7.482], [6.617, 3.07, 7.462], [8.305, 0.77, 1.301], [6.234, 0.38, 7.039], [2.535, 4.252, 1.403], [1.723, 4.508, 5.848], [10.334, 8.654, 3.087], [2.119, 1.009, 2.764], [7.242, 6.176, 3.867], [4.14, 7.132, 4.108], [8.684, 1.024, 6.185], [5.124, 3.531, 10.527], [6.131, 8.677, 5.224], [0.02, 9.37, 7.089], [4.35, 8.425, 1.665], [0.873, 6.846, 5.834], [6.142, 3.837, 4.865], [9.528, 4.933, 2.709], [0.125, 6.797, 8.38], [7.053, 8.128, 7.921], [5.914, 10.457, 1.799], [6.197, 1.138, 4.625], [8.512, 4.497, 9.952], [4.09, 3.998, 6.577], [0.986, 1.513, 6.256], [2.436, 9.994, 0.885], [8.346, 10.293, 8.365], [9.369, 1.549, 9.565], [10.742, 0.266, 4.212], [9.799, 8.651, 9.884], [4.258, 10.424, 9.646], [9.478, 4.035, 5.205], [3.869, 4.689, 3.523], [6.191, 5.973, 6.563], [1.325, 0.927, 9.234], [1.821, 8.698, 9.243], [10.293, 6.604, 1.058], [3.283, 6.134, 8.956], [2.811, 10.281, 6.52], [1.353, 6.045, 2.987], [2.979, 3.239, 9.175], [10.616, 10.566, 0.835], [4.742, 5.716, 0.955], [8.3, 8.865, 1.73], [7.114, 9.539, 10.395], [3.916, 10.271, 4.102], [2.331, 7.025, 0.545], [7.012, 3.494, 1.962], [9.121, 3.284, 7.771]], "Zr": [[6.622, 4.806, 0.389], [0.453, 4.648, 1.573], [9.164, 8.321, 8.0], [2.375, 2.867, 7.108], [6.379, 8.46, 1.037], [10.307, 3.48, 9.48], [9.999, 2.056, 5.151], [8.888, 10.566, 10.452], [5.283, 2.226, 6.076], [7.871, 4.128, 3.737], [4.46, 1.75, 9.629], [10.786, 8.494, 5.074], [3.068, 2.891, 2.996], [0.519, 7.223, 10.293], [8.999, 7.074, 2.483], [1.712, 5.916, 7.412], [0.299, 5.205, 4.571], [3.398, 8.657, 10.546], [7.688, 4.786, 7.969], [3.36, 6.421, 2.372], [3.94, 10.709, 2.134], [1.377, 1.009, 0.428], [3.941, 8.707, 5.49]]}}, "structure_relaxed_by_dft": {"cubic_cell_side_angstrom": 10.81, "positions_angstrom": {"Hf": [[4.681, 5.335, 5.226], [6.042, 9.861, 8.684], [7.581, 7.181, 5.58], [2.027, 0.32, 4.733], [6.811, 1.324, 2.623], [5.108, 6.911, 8.123], [7.263, 10.386, 5.467], [1.546, 10.252, 7.976], [9.569, 10.431, 2.604], [3.36, 4.731, 10.44], [7.947, 1.554, 8.048]], "O": [[3.324, 1.544, 0.524], [0.864, 4.025, 8.022], [6.269, 5.545, 9.191], [8.6, 2.176, 3.65], [8.73, 8.892, 5.839], [9.546, 6.818, 4.544], [8.705, 6.37, 7.136], [4.762, 1.849, 2.574], [0.816, 5.069, 10.356], [1.831, 9.05, 4.634], [0.238, 2.769, 0.579], [7.879, 10.507, 3.622], [7.295, 6.564, 1.189], [5.255, 7.987, 9.955], [3.617, 6.699, 6.524], [6.446, 1.126, 9.447], [0.889, 3.441, 3.47], [3.257, 2.086, 5.0], [3.965, 1.603, 7.6], [4.64, 8.784, 7.494], [6.618, 3.065, 7.455], [8.305, 0.771, 1.309], [6.236, 0.38, 7.035], [2.53, 4.253, 1.422], [1.731, 4.508, 5.84], [10.33, 8.641, 3.081], [2.118, 1.003, 2.757], [7.24, 6.175, 3.876], [4.146, 7.124, 4.103], [8.69, 1.013, 6.188], [5.107, 3.544, 10.512], [6.129, 8.677, 5.237], [0.035, 9.361, 7.086], [4.339, 8.434, 1.654], [0.867, 6.842, 5.839], [6.14, 3.834, 4.865], [9.531, 4.93, 2.73], [0.128, 6.798, 8.384], [7.048, 8.126, 7.91], [5.92, 10.455, 1.793], [6.192, 1.136, 4.622], [8.516, 4.476, 9.94], [4.09, 3.995, 6.575], [0.994, 1.469, 6.28], [2.432, 9.993, 0.876], [8.341, 10.29, 8.367], [9.358, 1.548, 9.569], [10.74, 0.267, 4.208], [9.789, 8.649, 9.894], [4.252, 10.423, 9.64], [9.462, 4.043, 5.217], [3.884, 4.678, 3.519], [6.199, 5.964, 6.554], [1.317, 0.967, 9.233], [1.811, 8.727, 9.227], [10.287, 6.578, 1.046], [3.283, 6.15, 8.957], [2.816, 10.258, 6.508], [1.357, 6.041, 2.999], [2.971, 3.254, 9.166], [10.614, 10.566, 0.846], [4.729, 5.717, 0.944], [8.293, 8.86, 1.73], [7.106, 9.54, 10.391], [3.915, 10.267, 4.095], [2.33, 7.023, 0.543], [7.013, 3.489, 1.959], [9.133, 3.269, 7.756]], "Zr": [[6.609, 4.797, 0.375], [0.447, 4.633, 1.577], [9.166, 8.323, 8.002], [2.373, 2.87, 7.109], [6.374, 8.452, 1.035], [10.316, 3.463, 9.471], [10.003, 2.063, 5.162], [8.873, 10.563, 10.458], [5.277, 2.219, 6.075], [7.864, 4.123, 3.74], [4.452, 1.764, 9.625], [10.782, 8.493, 5.065], [3.061, 2.891, 3.0], [0.521, 7.226, 10.29], [8.995, 7.062, 2.474], [1.717, 5.916, 7.407], [0.291, 5.208, 4.573], [3.397, 8.664, 10.523], [7.697, 4.777, 7.95], [3.356, 6.421, 2.369], [3.944, 10.699, 2.125], [1.372, 1.007, 0.441], [3.954, 8.702, 5.492]]}}, "run_times": ["melt and quench on the learned potential PET-MAD-S 1.6 (with VASP's single points, to correct its pressure), 6 runs (99 to 102 atoms): 7,185 to 13,682 s each on 4 vCPUs (AMD EPYC).", "r²SCAN+rVV10 relaxation in VASP, 6 runs (99 to 102 atoms): 264 to 718 s each on 16 vCPUs (AMD EPYC, Intel Xeon).", "r²SCAN response to a field in VASP, 4 runs (99 to 102 atoms): 915 to 2,194 s each on 16 vCPUs (AMD EPYC, Intel Xeon).", "r²SCAN+rVV10 force constants in VASP, 4 runs (99 to 102 atoms): 515 to 767 s each on 16 vCPUs (AMD EPYC, Intel Xeon).", "r²SCAN+rVV10 elastic constants in VASP, 6 runs (99 to 102 atoms): 757 to 1,165 s each on 16 vCPUs (AMD EPYC, Intel Xeon).", "HSE06 levels in VASP, 4 runs (99 to 102 atoms): 232 to 417 s each on 16 vCPUs (AMD EPYC, Intel Xeon).", "r²SCAN optical spectrum in VASP, 4 runs (99 to 102 atoms): 616 to 1,176 s each on 16 vCPUs (AMD EPYC, Intel Xeon)."]}